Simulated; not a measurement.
{"formula": "RuRh4Al5", "space_group": "P4/mmm", "property": "surface energy and work function", "of": {"face": "(1 1 0)", "termination": "RuRh4Al5, with RuRh4Al5 at 2.11 Å beneath it as cut"}, "method": {"name": "r²SCAN on a slab", "program": "dft", "known_error": "In our r²SCAN tests, work functions were 0.2 eV too low on average and up to 0.7 (37 faces of 16 crystals), and five elements' mean surface energies within 21% of measurement; compounds' are untested."}, "notes": ["The surface stress is rough: in our test on one face of a metal, it went from 0.8 to 1.9 N/m with the mesh and the thickness.", "The slab is bare and stoichiometric. A learned potential (PET-OMat) chose its cut and starting positions, from which r²SCAN relaxed it. A reconstruction may have been missed, and no other thickness was tried."], "values": {"surface_energy_J_per_m2": 2.23, "work_function_eV": 4.83, "tensile_surface_stress_averaged_over_directions_N_per_m": 3.1, "outer_atoms_move_out_from_slab_middle_A": {"Ru": 0.03, "Rh": -0.1, "Al": 0.02}}, "structure": {"cell": {"a": 2.981, "c": 14.854}, "sites": [["Ru", "1a", 0, 0, 0], ["Rh", "2g", 0, 0, 0.2012], ["Rh", "2g", 0, 0, 0.4003], ["Al", "1d", 0.5, 0.5, 0.5], ["Al", "2h", 0.5, 0.5, 0.0957], ["Al", "2h", 0.5, 0.5, 0.2981]], "relaxed_in": "r²SCAN", "starting_structure": "a calculated one from the Open Quantum Materials Database", "slab": {"atoms": 50, "thickness_A": 10.5, "surface_cell": {"a": 4.22, "b": 14.85, "gamma": 90.0}}}, "ground_state": {"method": "r²SCAN", "program": "dft", "energy_above_hull_meV_per_atom": 16, "magnetic_order": "none"}, "notes_on_the_results": {"notes": ["The cut breaks 25.5 Rh–Al (2.55 to 2.63 Å), 16.0 Al–Al (2.98 Å), 12.8 Rh–Rh (2.98 Å), 6.4 Ru–Al (2.54 Å) and 3.2 Ru–Ru (2.98 Å) bonds per nm², for the two new faces together."]}, "run_times": {"this_property": ["The learned potential PET-OMat, first guess at the structure, which DFT may not use (10 atoms): 9 s on 4 vCPUs (AMD EPYC).", "The learned potential PET-OMat, screening and relaxations of candidate slabs, 3 runs (at most 112 atoms): from 19 s (1 face) to 2.2 min (15 faces) on 16 vCPUs, summing to 3.3 min.", "r²SCAN relaxation in a fixed cell, 5 runs (cell with vacuum): from 8 s (10 atoms, 169 k-points, 4 steps) to 58 s (40 atoms, 39 k-points, 5 steps) on 16 vCPUs (AMD EPYC), summing to 2.7 min.", "r²SCAN single point, 8 runs: from 9 s (10 atoms, 1,805 k-points) to 79 s (40 atoms, 76 k-points, cell with vacuum) on 16 vCPUs, summing to 4.8 min.", "r²SCAN single point (10 atoms, 361 k-points, cell with vacuum): 24 s on 4 vCPUs (AMD EPYC).", "Together these used 2.9 vCPU-hours.", "These runs were for 5 cuts of its faces together."]}}